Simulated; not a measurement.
{"formula": "ZrTiNb", "space_group": "I2_12_12_1", "property": "relaxed structure and formation energy", "method": {"name": "r²SCAN", "program": "dft", "known_error": "On alloys and other crystals with few anions or none in our tests, it missed measured formation enthalpies by 0.05 eV per atom and volumes by 1.5% on average. Its competing phases and elements may have used any of our builds. Put on one zero, their energies agreed within 0.13 meV per atom in nine of ten, but about one magnetic run in fifty ended in another state."}, "notes": ["A learned potential took the relaxation's first steps, and DFT finished it. No distortion of lower symmetry was looked for, except any that an order of spins or orbitals brings, so the crystal may be unstable against one.", "The hull is built from a list of measured and predicted phases of these elements, in the same method. Most of those were relaxed by a learned potential and then loosely by DFT, which in a few left the potential's cell as it was.", "In our tests the cohesive energies of 22 transition metals missed by 0.4 eV per atom on average, and a compound carries its elements' errors in proportion.", "The states at the Fermi level are averaged over about 0.1 eV.", "The formation energy is relative to ω-Zr (lower in r²SCAN than its usual form), ω-Ti (lower in r²SCAN than its usual form) and bcc Nb."], "structure": {"cell": {"a": 5.161, "b": 5.781, "c": 7.951}, "sites": [["Zr", "4c", 0, 0.25, 0.1252], ["Ti", "4a", 0.5026, 0, 0.25], ["Nb", "4b", 0.25, 0.7827, 0]], "relaxed_in": "r²SCAN", "before_relaxation": {"source": "a calculated one from the Alexandria database", "space_group": "Imma", "cell": {"a": 5.351, "b": 5.753, "c": 7.675}, "sites": [["Zr", "4e", 0, 0.25, 0.6279], ["Ti", "4a", 0, 0, 0], ["Nb", "4c", 0.25, 0.25, 0.25]]}}, "values": {"formation_energy_eV_per_atom": 0.105, "energy_above_hull_meV_per_atom": 105, "cohesive_energy_eV_per_atom": 5.5, "band_gap_eV": 0.0, "states_at_fermi_level_per_eV_per_atom": 1.65, "unenhanced_sommerfeld_coefficient_mJ_per_K2_per_mol_of_atoms": 3.88, "density_g_per_cm3": 6.5, "volume_Å3_per_atom": 19.77, "magnetic_order": "none", "dimensions_of_bonding": 3, "is_polar": false, "nearest_neighbours_Å": {"Nb–Nb": 2.61, "Ti–Nb": 2.69, "Zr–Ti": 3.11}, "neighbours": {"Zr": "6 Ti (2 at 3.11, 2 at 3.13 and 2 at 3.32 Å), 6 Nb (2 at 3.16, 2 at 3.25 and 2 at 3.48 Å) and 4 Zr (2 at 3.26 and 2 at 3.51 Å)", "Ti": "4 Nb (2 at 2.69 and 2 at 2.87 Å), 2 Ti at 2.89 Å and 6 Zr (2 at 3.11, 2 at 3.13 and 2 at 3.32 Å) [icosahedron]", "Nb": "2 Nb at 2.61 Å, 4 Ti (2 at 2.69 and 2 at 2.87 Å) and 6 Zr (2 at 3.16, 2 at 3.25 and 2 at 3.48 Å) [icosahedron]"}, "lowest_mixture_of_other_formulas": [{"formula": "Nb", "share_of_atoms": 0.333}, {"formula": "Ti", "share_of_atoms": 0.333}, {"formula": "Zr", "share_of_atoms": 0.333}], "energy_above_that_mixture_meV_per_atom": 105}, "notes_on_the_results": {"notes": ["The crystal's relaxation began in space group Imma with 6 atoms in the primitive cell, and didn't keep that symmetry.", "Another structure of this formula, one from the Materials Project in space group Amm2, lies 14 meV per atom above the crystal.", "No lower state came from starting with parallel or opposed spins. The first, coarse run had moments, which died in the relaxation."]}, "run_times": {"relaxation_and_ground_state": ["The learned potential PET-MAD, first guess at the structure, which DFT may not use (6 atoms): 8 s on 4 vCPUs (AMD EPYC).", "r²SCAN single point, 9 runs (6 atoms): from 5 s (7×7×7 k-mesh, light settings) to 77 s (7×7×7 k-mesh, spin-polarised, light settings) on 4 vCPUs, summing to 3.8 min.", "r²SCAN single point, 11 runs (spin-polarised): from 9 s (12 atoms, 192 k-points, light settings) to 62 s (12 atoms, 500 k-points) on 16 vCPUs, summing to 4.8 min.", "r²SCAN relaxation, 11 runs: from 9 s (6 atoms, 300 k-points, spin-polarised, 5 steps) to 3.6 min (12 atoms, 150 k-points, spin-polarised, 13 steps) on 16 vCPUs, summing to 17 min.", "r²SCAN relaxation (6 atoms, 300 k-points, 8 steps): 10 s on 4 vCPUs (AMD EPYC).", "r²SCAN single point, 18 runs: from 12 s (6 atoms, 384 k-points, light settings) to 7.8 min (12 atoms, 192 k-points, spin-polarised, light settings) on 4 vCPUs (Intel Xeon), summing to 35 min.", "r²SCAN relaxation, 2 runs (6 atoms, 7×7×7 k-mesh, spin-polarised, 2 steps): 33 to 47 s each on 4 vCPUs (Intel Xeon).", "r²SCAN single point with band energies (6 atoms, 384 k-points, bands at 286 k-points): 79 s on 4 vCPUs (Intel Xeon).", "Together these used 8.6 vCPU-hours."]}}